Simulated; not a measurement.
{"formula": "Ba3SnTe4", "space_group": "P4/mmm", "property": "Mössbauer parameters", "of": {"nucleus": "119Sn"}, "method": {"name": "r²SCAN+rVV10", "program": "dft", "known_error": "In our tests its isomer shifts missed 27 measured ones by 0.12 mm/s on average, and its splittings were typically a quarter off, and too large for tin(II)."}, "notes": ["The parameters are for atoms at rest. Velocities are for the γ ray of 23.87 keV. The splitting has the sign of eQVzz, for the excited level's tabulated quadrupole moment Q of −132 mb (Stone, IAEA, INDC(NDS)-0833, 2021).", "The isomer shift is against CaSnO₃ or SnO₂, from the density at the nucleus by a straight line that is fitted to the measured shifts of 27 sites. How well it ranks similar crystals hasn't been tested.", "Spin–orbit coupling is left out, which can move the gradients at and beside Sn and Te. In our tests it moved some heavy elements' by next to nothing, and Bi's in Bi₂Se₃ by over half.", "The remaining notes are on the crystal's structure and ground state.", "Without spin–orbit coupling, a narrow gap in r²SCAN+rVV10 of a compound of Sb, Te, Hg or Tl can be too wide as well as too narrow.", "With spin–orbit coupling a gap in r²SCAN+rVV10 is usually too narrow, so it needn't be nearer the real one than the gap without."], "values": {"sites": {"Sn": {"isomer_shift_mm_per_s": 3.73, "quadrupole_splitting_mm_per_s": 0.23, "Vzz_1e21_V_per_m2": -2.73, "asymmetry": 0, "Vzz_axis": "along c (towards a neighbouring Te)"}}}, "structure": {"cell": {"a": 4.863, "c": 13.746}, "sites": [["Ba", "1a", 0, 0, 0], ["Ba", "2h", 0.5, 0.5, 0.2551], ["Sn", "1b", 0, 0, 0.5], ["Te", "1c", 0.5, 0.5, 0], ["Te", "1d", 0.5, 0.5, 0.5], ["Te", "2g", 0, 0, 0.2601]], "relaxed_in": "r²SCAN+rVV10", "starting_structure": "a calculated one from the Alexandria database"}, "ground_state": {"method": "r²SCAN+rVV10", "program": "dft", "energy_above_hull_meV_per_atom": 59, "magnetic_order": "none"}, "notes_on_the_results": {"notes": ["By Löwdin's projections, Sn's valence shell holds 1.93 s and 1.72 p electrons, of which the p orbital along the axis of Vzz holds 0.59 electrons, and the two across it 0.57 each on average. These counts move charge from anions to cations, so they compare only between sites with like neighbours, and to about 0.03 electron. In our tests an imbalance of under 0.2 electron followed the gradient poorly. In a few test crystals an s electron was worth about +3.6 mm/s of shift, and a p electron −0.4."]}, "run_times": {"this_property": ["r²SCAN+rVV10 single point with electric field gradients (8 atoms, 128 k-points): 17 s on 4 vCPUs (AMD EPYC).", "r²SCAN+rVV10 single point (8 atoms, 128 k-points): 22 s on 4 vCPUs (AMD EPYC).", "Together these used 2.6 vCPU-minutes."]}}